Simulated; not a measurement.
{"formula": "RuGe", "space_group": "P2_13", "property": "point defect", "of": {"defect": "Si on Ge's site"}, "method": {"name": "r²SCAN supercell at one k-point, searched from several starting structures in PBEsol, corrected for its size, and set against HSE06's band edges", "program": "VASP 6.6.1, with our DFT code for the band edges and the permittivity, and pydefect 0.10.1 for the correction", "known_error": "This sort of defect wasn't checked systematically, but donors' levels deeper than 0.1 eV were 0.4 eV from measured ones on average, and anion vacancies' 0.6 eV; formation energies were 0.5 eV off for Schottky and Frenkel pairs, nearly all in halides, and a like calculation of neutral oxygen vacancies was 0.8 eV off."}, "notes": ["Charges from +2 to −2 were calculated, in a supercell of 64 atoms whose images lie 9.7 Å apart. There, at one mean-value k-point, away from Γ, VASP relaxed 13 defect structures with PBEsol, and then, with r²SCAN, the best at each charge that the defect held. A relaxation stops, often at its first step in the second functional, once it is predicted to gain under 4 meV more in the first or 8 meV in the second, and that gain is counted. One that runs out of steps may have up to 50 meV left. The size correction (after Kumagai and Oba) uses a static permittivity of 54, from our DFT code's perturbation theory with r²SCAN. That functional gives this crystal a direct gap of only 0.29 eV, so the permittivity is a rough one, from a coarse k-mesh that avoids the points of high symmetry.", "An electron that might trap itself beside it wasn't sought. Only the nearest neighbours are listed, so longer bonds may be left out.", "The remaining notes are on the crystal's structure and ground state.", "In an intermetallic compound, boride, carbide or silicide of a transition metal, the gap in r²SCAN can be too wide as well as too narrow."], "caution": "The crystal's structure or ground state is in some doubt; see the notes after the results.", "values": {"host_band_gap_eV": 0.61, "stable_charges": [0], "transition_levels": [], "formation_energy_with_fermi_level_at_valence_band_top_eV": {"0": 0.11}, "formation_energy_with_fermi_level_in_mid_gap_eV": 0.11, "growth_for_these_energies": {"favours_the_defect": "most", "chemical_potentials_from_elements_at_0_K_eV": {"Si": -1.32, "Ge": -0.54}, "in_equilibrium_with": ["the phases into which the crystal would decompose, in its place", "solid RuSi from the Materials Project"]}}, "structure": {"cell": {"a": 4.854}, "sites": [["Ru", "4a", 0.3727, 0.3727, 0.3727], ["Ge", "4a", 0.6639, 0.6639, 0.6639]], "relaxed_in": "r²SCAN", "starting_structure": "a calculated one from the Materials Project"}, "ground_state": {"method": "r²SCAN", "program": "our DFT code", "energy_above_hull_meV_per_atom": 7, "magnetic_order": "none"}, "notes_on_the_results": {"notes": ["Aligned by the mean electrostatic potential, HSE06's valence-band top lies 0.24 eV below r²SCAN's, and its conduction-band bottom 0.19 eV above r²SCAN's, whose gap is 0.19 eV with the supercell's settings. Unless it is said below, a deep level stays put while those edges move, so its depth changes by that edge's shift.", "The defect is neutral at every Fermi level, with no level in the gap.", "At a charge of 0, it has 7 Ru at 2.40 to 2.80 Å, where Ge had 7 Ru at 2.45 to 2.80 Å.", "These energies put the crystal 7 meV per atom above its competing phases of other formulas, which is within the functional's error, so it is taken as level with them, which narrows the chemical potentials' range or fixes them.", "The remaining notes are on the crystal's structure and ground state.", "Learned potentials relaxed some other structures of this formula and put them higher, and DFT didn't calculate them, so one may still be lower."]}, "run_times": {"this_property": ["Our DFT code, r²SCAN single point (8 atoms, 5×5×5 k-mesh): 4 s on 4 vCPUs (AMD EPYC 9R45).", "Our DFT code, HSE06 single point with band energies, 4 runs (8 atoms, 128 k-points): from 33 s (bands at 2 k-points) to 2.5 min (bands at 15 k-points) on 16 vCPUs (AMD EPYC), summing to 7.3 min.", "Our DFT code, r²SCAN single point with band energies (8 atoms, 250 k-points, bands at 4 k-points): 8 s on 4 vCPUs (AMD EPYC).", "Our DFT code, r²SCAN DFPT permittivity and Born charges with their ground state (8 atoms, 5×5×5 k-mesh): 4.9 min on 4 vCPUs (AMD EPYC).", "Our DFT code, r²SCAN DFPT Γ-point phonons with their ground state (8 atoms, 5×5×5 k-mesh): 17 min on 4 vCPUs (AMD EPYC).", "pydefect, finite-size charge corrections, 12 runs: 1 to 3 s each on 4 vCPUs (AMD EPYC), summing to 24 s.", "Its runs, timed or not, include those on the perfect crystal, and any on an element, but not those behind its hull of competing phases."]}}